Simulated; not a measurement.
{"fragment": "CH3CH2O", "formula": "C2H5O", "covered_by": "acac*, 5 in the cell, or 3.1 a nm²", "abbreviations": {"acac": "acetylacetonate, C5H7O2"}, "face": "Ir(111)", "about": "Part of a network of reactions for the thermal atomic layer deposition of Ir on itself. The slab was cut from the crystal at rev-vdW-DF2's lattice (a = 3.859 Å), and is 11.1 Å thick, with its lowest 67% of atoms held. In rev-vdW-DF2's tests of this slab with Cl, CO and an adatom, a finer k-mesh than the energies' moved an energy of adsorption by up to 0.02 eV (1.0%), a wider cell (where the site was the same) by 0.05 eV (2.3%), and more held layers by 0.06 eV (2.9%), where the percentages are of those energies' mean size.", "method": "Plane-wave PAW DFT in our DFT code. rev-vdW-DF2 made the structures and vibrations, from starts that learned potentials proposed, and r²SCAN+rVV10, optB88-vdW and RPBE are single points on those structures. optB88-vdW is close kin to rev-vdW-DF2, so their agreement shows little. RPBE has no dispersion, so it binds large fragments too weakly, to the slab and to each other. A star marks what is adsorbed. Energies are electronic, with no zero-point energy unless they say so. PET-MAD ran with D3 dispersion. The slab is Ir150, with its lowest 100 atoms held, in a cell of 1.61 nm² by 30 Å, with a dipole correction. Its k-mesh is 2×2 shifted for structures and 3×3 shifted for energies, which are extrapolated from a Gaussian smearing of 0.2 eV. Each energy had a search for lower electronic states. rev-vdW-DF2's also tested for a magnet, and the other methods have spin only where it found one. In a bond or a structure the slab's atoms are marked (s) and the layer's (l), and z is from the slab's highest atom under the layer alone. Atoms count as bonded within 1.22 times the sum of their covalent radii plus 0.1 Å, and hollows of different stacking aren't told apart. Wavenumbers are with the slab held still, so by the reduced mass the stretch of a bond to one of its atoms is too low, by up to about half where that atom is much the lighter. The layer is held still too, so the stretch of a heavy atom's bond to one of its light atoms can be several times too low. The layer's copies are spectators, and whatever the equation names is added to them. Every structure has that same count, which stay whole on the slab but are arranged anew, and its energy is taken against the layer alone, as its own search arranged it, which needn't be the lowest way. What is added can squeeze the spectators into the rest of a small cell, which can cost more than on a wide face at this coverage. Only a metal atom that is added, bare or in a complex, may bond to spectators, and not if one of its ligands is their like. Any other bond to one counts as another species, and so as another step. Whether such a layer would form, or last at a process's temperature, isn't tested here.", "the_layer_alone_in_rev-vdW-DF2": {"copies_by_their_bonds": {"C to 1 Ir; O to 1 Ir (×2)": 3, "C to 1 Ir (×2); O to 1 Ir (×2)": 2}}, "known_errors": ["Against 9 binding energies of H, O and small molecules on Ru, Rh and Ir, derived from measurements, the mean absolute error was 0.33 eV (29% of the mean size) in rev-vdW-DF2, 0.49 (43%) in r²SCAN+rVV10, 0.33 (29%) in optB88-vdW and 0.29 (25%) in RPBE. In rev-vdW-DF2, all of them were too strong. RPBE's error is mostly that of NH₃ and two alkanes, which it binds too weakly or not at all. In rev-vdW-DF2, 7 differences between them of over 0.2 eV (0.61 on average) were 25% off, and 100% had the right sign. So rev-vdW-DF2 missed our pass mark (0.2 eV and 25%, with differences under 50% off and 85% right in sign). Trends between faces are barely tested. No measured case had a halogen, a precursor or a large ligand, or was on Mo or a compound.", "That check is of clean faces. Among spectators only two values were checked, water's binding among O on Ru and CO's barrier to burning among O on Rh (with 0.44 of a layer, against the measured 0.5), and the mean absolute error was 0.18 eV (20% of the mean size) in rev-vdW-DF2, 0.33 (37%) in r²SCAN+rVV10, 0.18 (21%) in optB88-vdW and 0.27 (30%) in RPBE. These are too few for a pass.", "A lower arrangement may exist. A fragment that is no step's reactant has seldom had such a start.", "Of 161 random states and tops on covered faces, a search twice as long from another seed found one lower by over 0.1 eV for 29 (18%), by 1.12 eV at most, and only a higher one for 25. It found one for 1 of the 2 that had none.", "In 14 random cases with no spin in the narrower cells, VASP's r²SCAN+rVV10 gave the saddles' heights over their two ends within 0.008 eV of this program's on average (1.0% of their mean size), and 0.04 eV at worst."], "search": "The learned potential PET-MAD relaxed 73 starts, and then 32 changes to the lowest. Some were set aside, as a spectator broke up (9 starts); it bonded to a spectator (8 starts); it broke up (3 starts); two spectators came within bonding distance (1 start). Another learned potential relaxed the lowest again. DFT relaxed 4 of the proposed structures.", "reaction": "2 CH4(g) + H2O(g) → CH3CH2O* + 2.5 H2(g)", "its_energy_eV": {"covered": {"rev-vdW-DF2": 2.01, "r²SCAN+rVV10": 2.04, "optB88-vdW": 1.95, "RPBE": 3.74, "range": "1.79 eV, 74% of their mean size (0.09 eV without RPBE)", "signs": "agree"}, "clean": {"rev-vdW-DF2": 1.48, "r²SCAN+rVV10": 1.48, "optB88-vdW": 1.4, "RPBE": 2.64}}, "rise_from_the_clean_face_eV": {"rev-vdW-DF2": 0.53, "r²SCAN+rVV10": 0.56, "optB88-vdW": 0.54, "RPBE": 1.1, "range": "0.57 eV, 84% of their mean size (0.03 eV without RPBE)", "signs": "agree"}, "in_rev-vdW-DF2": {"bonded": "O to 1 Ir", "bonded_on_the_clean_face": "O to 3 Ir", "bonds_to_the_slab_Å": {"O8–Ir(s)": [1.99]}, "own_bonds_Å": {"C1–H2": 1.1, "C1–H3": 1.1, "C1–H4": 1.1, "C1–C5": 1.52, "C5–H6": 1.12, "C5–H7": 1.12, "C5–O8": 1.39}, "bader_charge_e": -0.42, "bader_charges_e": {"C1": 0.03, "H2": -0.0, "H3": -0.03, "H4": -0.01, "C5": 0.55, "H6": -0.01, "H7": -0.01, "O8": -0.94}, "work_function_eV": {"the_layer_alone": 3.24, "with_it": 3.23}, "wavenumbers_cm-1": "98 122 215 219 254 276 292 575 783 886 1017 1088 1102 1214 1295 1328 1383 1417 1445 2656 2731 2937 3005 3023", "to_the_nearest_spectators_Å": ["H2–H(l) 2.11", "H6–H(l) 2.18", "O8–H(l) 2.19"], "structure_Å": "C1 0.00 0.00 4.11; H2 1.01 -0.39 4.32; H3 -0.73 -0.58 4.69; H4 -0.03 1.05 4.44; C5 -0.29 -0.10 2.61; H6 -0.40 -1.18 2.30; H7 -1.27 0.37 2.36; O8 0.74 0.50 1.90; Ir(s) 0.60 0.63 -0.08; H(l) 2.19 -2.12 4.52; H(l) -2.38 -1.70 3.02; H(l) 2.00 1.97 2.93"}, "notes": ["Some of the clean face's values are from a cell of another width."], "run_times": ["a search for a fragment's layers with the learned potential PET-MAD (276 atoms): 7,503 s on 16 vCPUs (AMD EPYC).", "anneals by molecular dynamics, and relaxations with a learned potential, and not DFT (220 atoms): 168 s on one shared H100.", "relaxations with a learned potential, and not DFT, 2 runs (220 to 228 atoms): 3 to 5 s each on one shared H100.", "rev-vdW-DF2 relaxation of a slab in our DFT code, 9 runs (220 to 228 atoms): 387 to 1,259 s each on 16 vCPUs (AMD EPYC, Intel Xeon).", "a run of our DFT code that needed more memory (220 atoms): 724 s on 32 vCPUs (AMD EPYC).", "rev-vdW-DF2 single point on a slab in our DFT code, with a search for lower electronic states (220 atoms): 925 s on 60 vCPUs (Intel Xeon).", "a search for a fragment's poses with the learned potential PET-MAD (158 atoms): 1,256 s on 16 vCPUs (AMD EPYC).", "a search for a fragment's poses among spectators with the learned potential PET-MAD (228 atoms): 1,506 s on 16 vCPUs (AMD EPYC).", "rev-vdW-DF2 single point on a slab in our DFT code, with a search for lower electronic states, 2 runs (220 to 228 atoms): 1,137 to 3,268 s each on 32 vCPUs (AMD EPYC, Intel Xeon).", "r²SCAN+rVV10 single point on a slab in our DFT code, with a search for lower electronic states, 2 runs (220 to 228 atoms): 493 to 532 s each on 32 vCPUs (AMD EPYC).", "optB88-vdW single point on a slab in our DFT code, with a search for lower electronic states, 2 runs (220 to 228 atoms): 141 to 193 s each on 32 vCPUs (AMD EPYC, Intel Xeon).", "RPBE single point on a slab in our DFT code, with a search for lower electronic states, 2 runs (220 to 228 atoms): 118 to 128 s each on 32 vCPUs (AMD EPYC).", "rev-vdW-DF2 single point on a slab in our DFT code, with a search for lower electronic states (220 atoms): 176 s on 16 vCPUs (AMD EPYC).", "rev-vdW-DF2 force constants of an adsorbate by finite differences in our DFT code, 2 runs (228 atoms): 1,237 to 2,813 s each on 16 vCPUs (AMD EPYC, Intel Xeon)."]}